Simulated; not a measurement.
{"step": "N2H4* + F* → NH2NH* + HF*", "covered_by": "F*, 8 in the cell, or 7.8 a nm²", "face": "Ir(111)", "about": "Part of a network of reactions for the thermal atomic layer deposition of Ir on itself. The slab was cut from the crystal at rev-vdW-DF2's lattice (a = 3.859 Å), and is 11.1 Å thick, with its lowest 67% of atoms held. In rev-vdW-DF2's tests of this slab with Cl, CO and an adatom, a finer k-mesh than the energies' moved an energy of adsorption by up to 0.02 eV (1.0%), a wider cell (where the site was the same) by 0.05 eV (2.3%), and more held layers by 0.06 eV (2.9%), where the percentages are of those energies' mean size.", "method": "Plane-wave PAW DFT in our DFT code. rev-vdW-DF2 made the structures and vibrations, from starts that learned potentials proposed, and r²SCAN+rVV10, optB88-vdW and RPBE are single points on those structures. optB88-vdW is close kin to rev-vdW-DF2, so their agreement shows little. RPBE has no dispersion, so it binds large fragments too weakly, to the slab and to each other. A star marks what is adsorbed. Energies are electronic, with no zero-point energy unless they say so. PET-MAD ran with D3 dispersion. The slab is Ir96, with its lowest 64 atoms held, in a cell of 1.03 nm² by 27.5 Å, with a dipole correction. Its k-mesh is 2×2 shifted for structures and 3×3 shifted for energies, which are extrapolated from a Gaussian smearing of 0.2 eV. Each energy had a search for lower electronic states. rev-vdW-DF2's also tested for a magnet, and the other methods have spin only where it found one. In a bond or a structure the slab's atoms are marked (s) and the layer's (l), and z is from the slab's highest atom under the layer alone. Atoms count as bonded within 1.22 times the sum of their covalent radii plus 0.1 Å, and hollows of different stacking aren't told apart. Wavenumbers are with the slab held still, so by the reduced mass the stretch of a bond to one of its atoms is too low, by up to about half where that atom is much the lighter. The layer is held still too, so the stretch of a heavy atom's bond to one of its light atoms can be several times too low. The layer's copies are spectators, and whatever the equation names is added to them. Every structure has that same count, which stay whole on the slab but are arranged anew, and its energy is taken against the layer alone, as its own search arranged it, which needn't be the lowest way. What is added can squeeze the spectators into the rest of a small cell, which can cost more than on a wide face at this coverage. Only a metal atom that is added, bare or in a complex, may bond to spectators, and not if one of its ligands is their like. Any other bond to one counts as another species, and so as another step. Whether such a layer would form, or last at a process's temperature, isn't tested here. Each reactant and product is at its lowest found, in a cell of its own with the whole layer.", "the_layer_alone_in_rev-vdW-DF2": {"copies_by_their_bonds": {"F to 1 Ir": 8}}, "search": "The learned potential PET-MAD began 18 scans and 40 guesses with the bonds half made, tried tops in 96 further arrangements of the spectators, and refined the lowest. DFT tried 2 of its lowest paths, and a lower one may exist. Moves between sites, of the spectators too, are taken to be faster than the step.", "known_errors": ["Against 15 barriers of small molecules on Ru, Rh, Ir and NiAl, derived from measurements (three are those of functionals that match molecular beams, one of them RPBE), the mean absolute error was 0.41 eV (46% of the mean size) in rev-vdW-DF2, 0.50 (55%) in r²SCAN+rVV10, 0.35 (39%) in optB88-vdW and 0.16 (18%) in RPBE. On average rev-vdW-DF2 put the 7 from the gas 0.56 eV (77%) too low, the 5 splittings on the surface 0.29 eV (31%) too low and the 3 recombinations 0.28 eV (22%) too high. In rev-vdW-DF2, 29 differences between them of over 0.2 eV (0.87 on average) were 58% off, and 86% had the right sign. So rev-vdW-DF2 missed our pass mark (0.2 eV and 25%, with differences under 50% off and 85% right in sign). RPBE met it. Trends between faces are barely tested. No measured case had a halogen, a precursor or a large ligand, or was on Mo or a silicide.", "That check is of clean faces. Among spectators only two values were checked, water's binding among O on Ru and CO's barrier to burning among O on Rh (with 0.44 of a layer, against the measured 0.5), and the mean absolute error was 0.18 eV (20% of the mean size) in rev-vdW-DF2, 0.33 (37%) in r²SCAN+rVV10, 0.18 (21%) in optB88-vdW and 0.27 (30%) in RPBE. These are too few for a pass.", "A lower arrangement may exist. A fragment that is no step's reactant has seldom had such a start.", "Of 161 random states and tops on covered faces, a search twice as long from another seed found one lower by over 0.1 eV for 29 (18%), by 1.12 eV at most, and only a higher one for 25. It found one for 1 of the 2 that had none.", "In 14 random cases with no spin in the narrower cells, VASP's r²SCAN+rVV10 gave the saddles' heights over their two ends within 0.008 eV of this program's on average (1.0% of their mean size), and 0.04 eV at worst."], "outcome": "The top is a saddle that was converged on DFT's forces, with a negative curvature along its mode. DFT relaxations from its two sides gave the structures before and after it. Those could stop at 0.05 eV/Å, so either may be a shelf and no true minimum.", "top_above_the_reactants_eV": {"covered": {"rev-vdW-DF2": 0.65, "r²SCAN+rVV10": 0.69, "optB88-vdW": 0.65, "RPBE": 0.56, "range": "0.13 eV, 20% of their mean size (0.04 eV without RPBE)"}, "clean": {"rev-vdW-DF2": -0.02, "r²SCAN+rVV10": 0.09, "optB88-vdW": -0.02, "RPBE": -0.2}}, "rise_of_the_top_from_the_clean_face_eV": {"rev-vdW-DF2": -1.37, "r²SCAN+rVV10": -1.61, "optB88-vdW": -1.41, "RPBE": -0.95, "range": "0.66 eV, 49% of their mean size (0.24 eV without RPBE)", "signs": "agree"}, "rates": {"about": "By transition-state theory, at kT/h over the highest in free energy of the top and the two sides, with no tunnelling, diffusion or count of equivalent paths. Where two fragments meet, a constant is per site, and is to be multiplied by both coverages. The adsorbate's atoms vibrate harmonically on a rigid slab, with imaginary modes and those under 50 cm⁻¹ raised to that, which understates the entropy of what is loosely bound. They leave out the layer's own vibrations and the entropy of its arrangements. The products apart have no energy here, so no rise to them is counted.", "°C": [200, 300, 400], "forward": {"rev-vdW-DF2_zero_point_change_to_the_top_eV": -0.1, "rev-vdW-DF2_prefactor_over_the_top_at_300_°C_per_s": "7.3e+12", "log10_rate_constant_per_s": {"rev-vdW-DF2": [7.0, 8.1, 8.8], "r²SCAN+rVV10": [6.5, 7.7, 8.5], "optB88-vdW": [6.9, 8.0, 8.8], "RPBE": [7.9, 8.8, 9.5], "range": [1.4, 1.1, 1.0], "range_without_RPBE": [0.5, 0.4, 0.3]}}}, "in_rev-vdW-DF2": {"apart": {"N2H4*": "N to 1 Ir (×2)", "F*": "F to 1 Ir", "NH2NH*": "N to 2 Ir; N to 1 Ir"}, "along_the_path": {"before": {"eV_against_the_top_on_the_structures_mesh": -0.78, "parting_N1–H3_Å": 1.04, "forming_H3–F7_Å": 2.17, "bonded": "N to 1 Ir (×2); F to 1 Ir"}, "top": {"eV_against_the_top_on_the_structures_mesh": 0.0, "parting_N1–H3_Å": 2.01, "forming_H3–F7_Å": 0.98, "bonded": "N to 1 Ir (×2); F to 1 Ir"}, "after": {"eV_against_the_top_on_the_structures_mesh": -0.22, "parting_N1–H3_Å": 2.69, "forming_H3–F7_Å": 1.05, "bonded": "N to 1 Ir (×2); F to 1 Ir"}}, "at_the_top": {"bonds_to_the_slab_Å": {"N1–Ir(s)": [2.03], "N4–Ir(s)": [2.11], "F7–Ir(s)": [2.27]}, "own_bonds_Å": {"N1–H2": 1.04, "N1–N4": 1.45, "N4–H5": 1.04, "N4–H6": 1.04, "H3–F7": 0.98}, "bader_charge_e": 0.16, "bader_charges_e": {"N1": -0.6, "H2": 0.44, "H3": 0.72, "N4": -0.67, "H5": 0.47, "H6": 0.47, "F7": -0.67}, "work_function_eV": {"the_layer_alone": 7.64, "with_it": 6.82}, "wavenumbers_cm-1": "431i 168 195 237 250 301 333 445 561 774 835 864 967 1159 1168 1346 1482 3094 3199 3245 3291", "to_the_nearest_spectators_Å": ["H3–F(l) 1.89", "H2–F(l) 2.09", "H2–F(l) 2.20"], "structure_Å": "N1 0.00 0.00 1.96; H2 0.60 0.72 2.40; H3 -1.97 -0.08 2.34; N4 0.73 -1.26 2.00; H5 0.13 -1.99 2.43; H6 1.65 -1.15 2.47; F7 -2.76 0.48 2.21; Ir(s) -0.29 0.50 0.02; Ir(s) 1.03 -1.82 -0.01; Ir(s) -3.04 0.52 -0.03; F(l) -1.80 -1.91 1.93; F(l) 2.63 0.62 1.93; F(l) 0.97 2.84 1.97"}}, "notes": ["Where a top lies below the reactants or the products, the barrier is only the rise to the higher of those."], "run_times": ["a search for a fragment's layers with the learned potential PET-MAD (118 atoms): 2,085 s on 16 vCPUs (AMD EPYC).", "anneals by molecular dynamics, and relaxations with a learned potential, and not DFT (104 atoms): 139 s on one shared H100.", "relaxations with a learned potential, and not DFT (104 atoms): 1 s on one shared H100.", "rev-vdW-DF2 relaxation of a slab in our DFT code, 4 runs (104 atoms): 63 to 92 s each on 16 vCPUs (AMD EPYC).", "rev-vdW-DF2 single point on a slab in our DFT code, with a search for lower electronic states, 3 runs (104 to 111 atoms): 214 to 754 s each on 16 vCPUs (AMD EPYC, Intel Xeon).", "a search for a fragment's poses with the learned potential PET-MAD (102 atoms): 273 s on 16 vCPUs (AMD EPYC).", "a search for a step's saddles with the learned potential PET-MAD, 2 runs (103 to 111 atoms): 2,792 to 4,094 s each on 16 vCPUs (AMD EPYC, Intel Xeon).", "a search for a fragment's poses among spectators with the learned potential PET-MAD (110 atoms): 536 s on 16 vCPUs (Intel Xeon).", "rev-vdW-DF2 search for a saddle and its ends in our DFT code, with the learned potential PET-MAD choosing the steps (111 atoms): 955 s on 16 vCPUs (Intel Xeon).", "r²SCAN+rVV10 single point on a slab in our DFT code, with a search for lower electronic states, 2 runs (104 to 111 atoms): 203 to 345 s each on 16 vCPUs (AMD EPYC).", "optB88-vdW single point on a slab in our DFT code, with a search for lower electronic states, 2 runs (104 to 111 atoms): 80 to 95 s each on 16 vCPUs (AMD EPYC).", "RPBE single point on a slab in our DFT code, with a search for lower electronic states, 2 runs (104 to 111 atoms): 52 to 137 s each on 16 vCPUs (AMD EPYC, Intel Xeon).", "rev-vdW-DF2 force constants of an adsorbate by finite differences in our DFT code, 2 runs (111 atoms): 550 to 564 s each on 16 vCPUs (AMD EPYC)."]}